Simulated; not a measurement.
{"formula": "Y2Pt3Si2", "space_group": "Pbam", "property": "optical response and colour of a metal", "method": {"name": "r²SCAN", "program": "dft", "known_error": "In our tests on 21 metals, its reflectance near 633 nm missed the measured one by 4 percentage points in the median, but by 19 to 28 in copper, TiN and AuAl₂, and in an earlier test by 38 in VN."}, "notes": ["The spectrum is that of independent particles, without local fields or spin–orbit coupling. The free electrons' damping isn't calculated, but taken as 0.1 eV. The transitions between bands are smeared by 0.1 eV, and their lifetimes, which would smooth peaks and dips, are left out.", "A reflectance is a flat surface's at normal incidence, and the colour is that of its mirror reflection in daylight. They and ε are means over polarisations. The film is free-standing and has that mean ε, and the sunlight is AM1.5G. The sphere is far smaller than the wavelength, and a value for a range is a mean over photon energy.", "The lowest plasmon is taken as the first energy at which ε₁ rises through zero with an ε₂ under 2, or under 5 if that zero is sharp. The strongest peak of energy loss can lie far higher. Over 8 eV ε₁ often grazes zero, so the plasmon can be many eV wide, and another zero could have counted. Its energy hasn't been tested against measurement."], "values": {"unscreened_plasma_energy_of_free_electrons_eV": 2.4, "least_unscreened_plasma_energy_over_polarisations_eV": 1.92, "polarisation_of_plasmon_and_onset": "along c", "lowest_plasmon_eV": 15.64, "interband_onset_eV": null, "reflectance_percent": {"450 nm": 46, "550 nm": 48, "633 nm": 50, "650 nm": 49}, "permittivity_at_633_nm": {"ε1": 14, "ε2": 23}, "interband_ε2": {"0.5 eV": 4.6, "0.75 eV": 6.3, "1 eV": 16, "1.25 eV": 16, "1.5 eV": 19, "2 eV": 24, "3 eV": 13, "5 eV": 11}, "colour_CIELAB": {"L*": 75, "a*": 0, "b*": 3, "C*": 3}, "sunlight_absorbed_by_an_opaque_piece_percent": 52, "daylight_through_a_10_nm_film_percent": 22, "width_of_hyperbolic_range_eV": 0.02, "absorption_of_a_small_sphere_in_water_um2_per_um3": {"400 to 700 nm": 12, "700 to 1350 nm": 3.5}, "mean_interband_ε2_from_800_to_2500_nm": 13}, "structure": {"cell": {"a": 6.682, "b": 8.872, "c": 4.173}, "sites": [["Y", "4g", 0.1121, 0.3298, 0], ["Pt", "2a", 0, 0, 0], ["Pt", "4h", 0.1976, 0.5918, 0.5], ["Si", "4h", 0.0732, 0.8585, 0.5]], "relaxed_in": "r²SCAN", "starting_structure": "a guess, made by putting other elements into another crystal's structure, and relaxing or resizing it with learned potentials"}, "ground_state": {"method": "r²SCAN", "program": "dft", "energy_above_hull_meV_per_atom": 0, "magnetic_order": "none"}, "notes_on_the_results": {"notes": ["The free electrons' plasma energy is 2.40 eV (1.9 along a, 2.1 along b and 3.0 along c). The plasmon is given for light polarised along c, where the crystal conducts best. That polarisation's ε₁ first rises through zero at 0.53 eV, but with an ε₂ of 7.0 that is too damped to count as a plasmon. The lowest zero that is sharp, or has little loss, is the plasmon at 15.64 eV.", "Up to 8 eV, the mean ε₂ of the transitions between bands has a local peak of 24 at 2.0 eV. For light polarised along c, the ε₂ of the transitions between bands is already over 1 at 0.3 eV, the lowest energy that is looked at, so no onset is given. A clear window, in which it stays under 1 just above the plasmon, is looked for only where the plasmon lies under 5 eV.", "At 633 nm, by axis, ε is 16 + 32i along a, 17 + 22i along b and 9.9 + 14i along c. Depending on the polarisation, it reflects 56% along a, 50% along b and 43% along c, a contrast of 14 points by the unrounded values.", "The absorption of a small sphere of it in water has no strong, clear peak between 0.5 and 5 eV, but rises to 43 μm² per μm³ by 5 eV. The sphere's plasmon needs ε₁ near −3.5 and a small ε₂.", "From 4.70 eV to 6.66 eV, ε₁ is negative for one polarisation and positive for another, and that is the widest of several such stretches. But to count as hyperbolic it has to be larger in size than ε₂ in both, and no such range is 0.05 eV wide. Within that stretch it comes nearest at 5.10 eV, where ε is 0.38 + 8.5i along a, −1.3 + 11i along b and 1.4 + 12i along c."]}, "run_times": {"this_property": ["r²SCAN single point with independent-particle optics (14 atoms, 240 k-points, 120-point k-mesh for the optics, 209 bands, k·p interpolation between the k-points): 3.2 min on 4 vCPUs (AMD EPYC)."]}}